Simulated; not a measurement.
{"material": "amorphous Al₀.₆Dy₀.₄O₁.₅ on 4H-SiC", "family": "amorphous insulators on GaN and silicon carbide", "design": {"channel": "4H-SiC", "host": "Al", "guest": "Dy", "share": 0.4, "nitrogen": 0}, "what": "one periodic stack of amorphous Al₀.₆Dy₀.₄O₁.₅ and 4H-SiC(0001), with two interfaces", "formula": "Al24Dy16C120H24O72Si120", "method": "Quenched from the melt with the learned potential PET-MAD, and partly relaxed in r²SCAN (our DFT code) with the channel's inner planes held. The barriers use this stack's line-up, HSE06 edges for the channel, and dielectric-dependent PBE0 edges for the vibrating glass. The channel is two mirrored halves, whose backs are capped with hydrogen and face each other across a gap.", "check_against_measurements": {"summary": "Barriers for holes were compared with 18 photoemission values from three groups, mostly of simple oxides on GaN. A change of insulator within one group's values was 0.63 eV off, against 1.03 eV for predicting no change, but among the metal oxides alone it was hardly better than predicting no change. Barriers for electrons failed the same check (1.6 eV off, no better than no change), and oxynitrides, the interface's own dipole and the other properties are unchecked.", "properties": {"barrier for holes": {"bar": "missed, with an error in a change of 0.63 eV, where 0.5 was allowed and predicting no change gives 1.03", "least_change_taken_as_resolved": "0.65 eV"}}, "failed": {"barrier for electrons": "an error in a change of 1.63 eV, against a bar of 0.50 and 1.60 for predicting no change"}}, "known_limit": "Against 12 measured cases on GaN and SiC, ten of this method's conduction edges were within about 0.8 eV, as often high as low. MgO's was about 3 eV too low, and that of an oxide of Al and Ti 1.5 eV too high. So a change in the barrier for electrons between insulators was no better than predicting none. Where our DFT code holds a lanthanide's 4f shell in the core, it uses pslibrary's PAW files with an added f projector. That projector was set by agreement with VASP, so a repeat in VASP isn't wholly independent.", "caveats": ["The learned potential treated Dy as Y. DFT has Dy with its 4f shell in the core, so the edges leave out any 4f levels.", "By our own rule, a cell is partly crystallised if its cations' strongest Bragg peak is over half a perfect crystal's. Glassy ones have 0.15 to 0.4 of it, and some lie between.", "The hybrid's gaps of these glasses can miss those of real films by about 2 eV either way. Silica's is 9.9 eV against a measured 8.9 (Afanas'ev and Stesmans, 2000), and MgO's barriers on GaN are 2.3 eV for holes and 0.1 for electrons, against a measured 1.2 and 2.8 (Supardan and colleagues, 2019)."], "against_photoemission": "This very pair wasn't compared. In the check's Al₂O₃ on 4H-SiC, the insulator's conduction edge over the channel's valence edge is 0.82 eV below one group's measured value, and the barrier for holes is 0.71 eV above one group's measured value. This design may miss by another amount.", "quench_ps": 13.8, "partly_crystallised": false, "strongest_bragg_peak_of_the_cations": 0.308, "barriers_ev": {"electrons": 0.726, "holes": 2.662}, "r2scan_gap_at_one_k_point_ev": 2.737, "largest_force_left_ev_angstrom": 0.068, "structure_from_learned_potential": {"lattice_angstrom": [[9.228, 5.328, 0.0], [-9.228, 5.328, 0.0], [0.0, 0.0, 44.007]], "sites_fractional": [["Si", 0.0034, 0.5078, 0.6224], ["Si", 0.1712, 0.8388, 0.6226], ["Si", 0.0077, 0.0064, 0.6221], ["Si", 0.1693, 0.3376, 0.6222], ["Si", 0.3387, 0.6713, 0.6221], ["Si", 0.3351, 0.1684, 0.6231], ["Si", 0.498, 0.5033, 0.6248], ["Si", 0.6765, 0.8379, 0.6237], ["Si", 0.5045, 0.0059, 0.6229], ["Si", 0.6691, 0.3393, 0.6221], ["Si", 0.8353, 0.6691, 0.6213], ["Si", 0.8318, 0.1736, 0.6236], ["C", 0.1711, 0.6719, 0.6085], ["C", 0.337, 0.0035, 0.6085], ["C", 0.1714, 0.1727, 0.6081], ["C", 0.3342, 0.5033, 0.6082], ["C", 0.5069, 0.8389, 0.6095], ["C", 0.5008, 0.3375, 0.6096], ["C", 0.667, 0.6681, 0.6089], ["C", 0.8386, 0.0074, 0.6095], ["C", 0.6671, 0.1712, 0.608], ["C", 0.836, 0.5033, 0.6076], ["C", 0.0031, 0.8369, 0.6082], ["C", 0.0016, 0.3379, 0.6094], ["Si", 0.1673, 0.6675, 0.5655], ["Si", 0.334, 0.0006, 0.5655], ["Si", 0.1676, 0.1678, 0.5653], ["Si", 0.3335, 0.5003, 0.5655], ["Si", 0.5014, 0.8344, 0.5659], ["Si", 0.4998, 0.3342, 0.566], ["Si", 0.666, 0.6666, 0.5658], ["Si", 0.834, 0.0013, 0.566], ["Si", 0.6665, 0.1672, 0.5654], ["Si", 0.8337, 0.5003, 0.5651], ["Si", 0.0006, 0.8339, 0.5654], ["Si", 0.0001, 0.3339, 0.5658], ["C", 0.1667, 0.5, 0.5513], ["C", 0.3333, 0.8333, 0.5513], ["C", 0.1667, 1.0, 0.5513], ["C", 0.3333, 0.3333, 0.5513], ["C", 0.5, 0.6667, 0.5513], ["C", 0.5, 0.1667, 0.5513], ["C", 0.6667, 0.5, 0.5513], ["C", 0.8333, 0.8333, 0.5513], ["C", 0.6667, 1.0, 0.5513], ["C", 0.8333, 0.3333, 0.5513], ["C", 0.0, 0.6667, 0.5513], ["C", 0.0, 0.1667, 0.5513], ["Si", 0.1667, 0.5, 0.5083], ["Si", 0.3333, 0.8333, 0.5083], ["Si", 0.1667, 1.0, 0.5083], ["Si", 0.3333, 0.3333, 0.5083], ["Si", 0.5, 0.6667, 0.5083], ["Si", 0.5, 0.1667, 0.5083], ["Si", 0.6667, 0.5, 0.5083], ["Si", 0.8333, 0.8333, 0.5083], ["Si", 0.6667, 1.0, 0.5083], ["Si", 0.8333, 0.3333, 0.5083], ["Si", 0.0, 0.6667, 0.5083], ["Si", 0.0, 0.1667, 0.5083], ["C", 0.1667, 0.6667, 0.494], ["C", 0.3333, 0.0, 0.494], ["C", 0.1667, 0.1667, 0.494], ["C", 0.3333, 0.5, 0.494], ["C", 0.5, 0.8333, 0.494], ["C", 0.5, 0.3333, 0.494], ["C", 0.6667, 0.6667, 0.494], ["C", 0.8333, 0.0, 0.494], ["C", 0.6667, 0.1667, 0.494], ["C", 0.8333, 0.5, 0.494], ["C", 0.0, 0.8333, 0.494], ["C", 0.0, 0.3333, 0.494], ["Si", 0.1667, 0.6667, 0.4511], ["Si", 0.3333, 0.0, 0.4511], ["Si", 0.1667, 0.1667, 0.4511], ["Si", 0.3333, 0.5, 0.4511], ["Si", 0.5, 0.8333, 0.4511], ["Si", 0.5, 0.3333, 0.4511], ["Si", 0.6667, 0.6667, 0.4511], ["Si", 0.8333, 0.0, 0.4511], ["Si", 0.6667, 0.1667, 0.4511], ["Si", 0.8333, 0.5, 0.4511], ["Si", 0.0, 0.8333, 0.4511], ["Si", 0.0, 0.3333, 0.4511], ["C", 1.0, 0.5, 0.4369], ["C", 0.1667, 0.8333, 0.4369], ["C", 0.0, 0.0, 0.4369], ["C", 0.1667, 0.3333, 0.4369], ["C", 0.3333, 0.6667, 0.4369], ["C", 0.3333, 0.1667, 0.4369], ["C", 0.5, 0.5, 0.4369], ["C", 0.6667, 0.8333, 0.4369], ["C", 0.5, 1.0, 0.4369], ["C", 0.6667, 0.3333, 0.4369], ["C", 0.8333, 0.6667, 0.4369], ["C", 0.8333, 0.1667, 0.4369], ["Si", 1.0, 0.5, 0.3939], ["Si", 0.1667, 0.8333, 0.3939], ["Si", 0.0, 0.0, 0.3939], ["Si", 0.1667, 0.3333, 0.3939], ["Si", 0.3333, 0.6667, 0.3939], ["Si", 0.3333, 0.1667, 0.3939], ["Si", 0.5, 0.5, 0.3939], ["Si", 0.6667, 0.8333, 0.3939], ["Si", 0.5, 1.0, 0.3939], ["Si", 0.6667, 0.3333, 0.3939], ["Si", 0.8333, 0.6667, 0.3939], ["Si", 0.8333, 0.1667, 0.3939], ["C", 0.1667, 0.6667, 0.3795], ["C", 0.3333, 0.0, 0.3795], ["C", 0.1667, 0.1667, 0.3795], ["C", 0.3333, 0.5, 0.3795], ["C", 0.5, 0.8333, 0.3795], ["C", 0.5, 0.3333, 0.3795], ["C", 0.6667, 0.6667, 0.3795], ["C", 0.8333, 0.0, 0.3795], ["C", 0.6667, 0.1667, 0.3795], ["C", 0.8333, 0.5, 0.3795], ["C", 0.0, 0.8333, 0.3795], ["C", 0.0, 0.3333, 0.3795], ["H", 0.1667, 0.6667, 0.3552], ["H", 0.3333, 0.0, 0.3552], ["H", 0.1667, 0.1667, 0.3552], ["H", 0.3333, 0.5, 0.3552], ["H", 0.5, 0.8333, 0.3552], ["H", 0.5, 0.3333, 0.3552], ["H", 0.6667, 0.6667, 0.3552], ["H", 0.8333, 0.0, 0.3552], ["H", 0.6667, 0.1667, 0.3552], ["H", 0.8333, 0.5, 0.3552], ["H", 0.0, 0.8333, 0.3552], ["H", 0.0, 0.3333, 0.3552], ["Si", 0.9969, 0.5024, 0.9995], ["Si", 0.1603, 0.8351, 0.0029], ["Si", 0.9982, 0.0005, 0.0], ["Si", 0.1647, 0.3389, 0.997], ["Si", 0.3266, 0.6712, 0.9983], ["Si", 0.3298, 0.1669, 0.999], ["Si", 0.4974, 0.4997, 0.999], ["Si", 0.6655, 0.8336, 0.9992], ["Si", 0.4961, 0.0011, 0.9994], ["Si", 0.6651, 0.3362, 0.0015], ["Si", 0.8313, 0.6695, 0.0006], ["Si", 0.8309, 0.1655, 0.9989], ["C", 0.1628, 0.6673, 0.0148], ["C", 0.3317, 0.0031, 0.0148], ["C", 0.1648, 0.1711, 0.0126], ["C", 0.3308, 0.5034, 0.0119], ["C", 0.4969, 0.8335, 0.013], ["C", 0.4956, 0.3329, 0.0141], ["C", 0.6619, 0.6658, 0.0142], ["C", 0.8322, 0.0013, 0.0141], ["C", 0.6654, 0.1676, 0.0134], ["C", 0.8323, 0.5022, 0.0148], ["C", 0.9943, 0.8354, 0.0157], ["C", 0.9979, 0.3339, 0.0128], ["Si", 0.1662, 0.6664, 0.0574], ["Si", 0.3336, 0.0012, 0.0574], ["Si", 0.1663, 0.1679, 0.0566], ["Si", 0.3329, 0.5007, 0.0563], ["Si", 0.4991, 0.8328, 0.0566], ["Si", 0.4989, 0.333, 0.0572], ["Si", 0.6655, 0.6664, 0.057], ["Si", 0.8334, 0.0002, 0.0571], ["Si", 0.6666, 0.1666, 0.0569], ["Si", 0.8337, 0.5006, 0.0574], ["Si", 0.9985, 0.8337, 0.0579], ["Si", 0.9999, 0.3331, 0.0565], ["C", 0.1667, 0.5, 0.0714], ["C", 0.3333, 0.8333, 0.0714], ["C", 0.1667, 1.0, 0.0714], ["C", 0.3333, 0.3333, 0.0714], ["C", 0.5, 0.6667, 0.0714], ["C", 0.5, 0.1667, 0.0714], ["C", 0.6667, 0.5, 0.0714], ["C", 0.8333, 0.8333, 0.0714], ["C", 0.6667, 1.0, 0.0714], ["C", 0.8333, 0.3333, 0.0714], ["C", 0.0, 0.6667, 0.0714], ["C", 0.0, 0.1667, 0.0714], ["Si", 0.1667, 0.5, 0.1144], ["Si", 0.3333, 0.8333, 0.1144], ["Si", 0.1667, 1.0, 0.1144], ["Si", 0.3333, 0.3333, 0.1144], ["Si", 0.5, 0.6667, 0.1144], ["Si", 0.5, 0.1667, 0.1144], ["Si", 0.6667, 0.5, 0.1144], ["Si", 0.8333, 0.8333, 0.1144], ["Si", 0.6667, 1.0, 0.1144], ["Si", 0.8333, 0.3333, 0.1144], ["Si", 0.0, 0.6667, 0.1144], ["Si", 0.0, 0.1667, 0.1144], ["C", 0.1667, 0.6667, 0.1288], ["C", 0.3333, 0.0, 0.1288], ["C", 0.1667, 0.1667, 0.1288], ["C", 0.3333, 0.5, 0.1288], ["C", 0.5, 0.8333, 0.1288], ["C", 0.5, 0.3333, 0.1288], ["C", 0.6667, 0.6667, 0.1288], ["C", 0.8333, 0.0, 0.1288], ["C", 0.6667, 0.1667, 0.1288], ["C", 0.8333, 0.5, 0.1288], ["C", 0.0, 0.8333, 0.1288], ["C", 0.0, 0.3333, 0.1288], ["Si", 0.1667, 0.6667, 0.1717], ["Si", 0.3333, 0.0, 0.1717], ["Si", 0.1667, 0.1667, 0.1717], ["Si", 0.3333, 0.5, 0.1717], ["Si", 0.5, 0.8333, 0.1717], ["Si", 0.5, 0.3333, 0.1717], ["Si", 0.6667, 0.6667, 0.1717], ["Si", 0.8333, 0.0, 0.1717], ["Si", 0.6667, 0.1667, 0.1717], ["Si", 0.8333, 0.5, 0.1717], ["Si", 0.0, 0.8333, 0.1717], ["Si", 0.0, 0.3333, 0.1717], ["C", 1.0, 0.5, 0.1858], ["C", 0.1667, 0.8333, 0.1858], ["C", 0.0, 0.0, 0.1858], ["C", 0.1667, 0.3333, 0.1858], ["C", 0.3333, 0.6667, 0.1858], ["C", 0.3333, 0.1667, 0.1858], ["C", 0.5, 0.5, 0.1858], ["C", 0.6667, 0.8333, 0.1858], ["C", 0.5, 1.0, 0.1858], ["C", 0.6667, 0.3333, 0.1858], ["C", 0.8333, 0.6667, 0.1858], ["C", 0.8333, 0.1667, 0.1858], ["Si", 1.0, 0.5, 0.2289], ["Si", 0.1667, 0.8333, 0.2289], ["Si", 0.0, 0.0, 0.2289], ["Si", 0.1667, 0.3333, 0.2289], ["Si", 0.3333, 0.6667, 0.2289], ["Si", 0.3333, 0.1667, 0.2289], ["Si", 0.5, 0.5, 0.2289], ["Si", 0.6667, 0.8333, 0.2289], ["Si", 0.5, 1.0, 0.2289], ["Si", 0.6667, 0.3333, 0.2289], ["Si", 0.8333, 0.6667, 0.2289], ["Si", 0.8333, 0.1667, 0.2289], ["C", 0.1667, 0.6667, 0.2432], ["C", 0.3333, 0.0, 0.2432], ["C", 0.1667, 0.1667, 0.2432], ["C", 0.3333, 0.5, 0.2432], ["C", 0.5, 0.8333, 0.2432], ["C", 0.5, 0.3333, 0.2432], ["C", 0.6667, 0.6667, 0.2432], ["C", 0.8333, 0.0, 0.2432], ["C", 0.6667, 0.1667, 0.2432], ["C", 0.8333, 0.5, 0.2432], ["C", 0.0, 0.8333, 0.2432], ["C", 0.0, 0.3333, 0.2432], ["H", 0.1667, 0.6667, 0.2675], ["H", 0.3333, 0.0, 0.2675], ["H", 0.1667, 0.1667, 0.2675], ["H", 0.3333, 0.5, 0.2675], ["H", 0.5, 0.8333, 0.2675], ["H", 0.5, 0.3333, 0.2675], ["H", 0.6667, 0.6667, 0.2675], ["H", 0.8333, 0.0, 0.2675], ["H", 0.6667, 0.1667, 0.2675], ["H", 0.8333, 0.5, 0.2675], ["H", 0.0, 0.8333, 0.2675], ["H", 0.0, 0.3333, 0.2675], ["O", 0.4908, 0.8371, 0.9115], ["O", 0.798, 0.6328, 0.7833], ["O", 0.8162, 0.1912, 0.6603], ["Dy", 0.3084, 0.3201, 0.922], ["O", 0.5013, 0.1485, 0.7076], ["O", 0.9789, 0.2771, 0.7458], ["O", 0.6684, 0.3526, 0.9643], ["Al", 0.6663, 0.1972, 0.6856], ["O", 0.7942, 0.8815, 0.7298], ["O", 0.6282, 0.1767, 0.8884], ["O", 0.1711, 0.0668, 0.9075], ["O", 0.7041, 0.5527, 0.7109], ["Dy", 0.0013, 0.0453, 0.869], ["O", 0.5402, 0.7516, 0.8613], ["O", 0.1477, 0.8436, 0.9671], ["O", 0.7018, 0.0747, 0.7144], ["O", 0.1832, 0.8415, 0.6603], ["O", 0.1651, 0.8926, 0.8048], ["O", 0.4735, 0.5025, 0.6614], ["Dy", 0.3654, 0.8876, 0.816], ["O", 0.9997, 0.0, 0.9615], ["Al", 0.5015, 0.1548, 0.8581], ["Al", 0.4417, 0.6664, 0.8963], ["O", 0.6967, 0.8425, 0.6608], ["O", 0.4865, 0.3893, 0.7517], ["Dy", 0.5748, 0.4146, 0.7975], ["Al", 0.8598, 0.0799, 0.7346], ["O", 0.8331, 0.9987, 0.906], ["O", 0.1818, 0.1877, 0.7698], ["Al", 0.5988, 0.4722, 0.8825], ["Al", 0.0907, 0.5359, 0.8054], ["O", 0.443, 0.8754, 0.7697], ["Dy", 0.2802, 0.6815, 0.7455], ["O", 0.5051, 0.4861, 0.9613], ["Al", 0.1736, 0.1667, 0.6848], ["O", 0.2132, 0.0553, 0.7112], ["Dy", 0.9913, 0.3277, 0.6952], ["O", 0.2788, 0.4952, 0.7693], ["Al", 0.6754, 0.5134, 0.9476], ["O", 0.2533, 0.553, 0.9042], ["O", 0.7116, 0.312, 0.7795], ["Dy", 0.0706, 0.4015, 0.8674], ["Al", 0.3691, 0.5585, 0.8043], ["O", 0.4876, 0.9966, 0.9626], ["Dy", 0.9543, 0.7277, 0.828], ["O", 0.7866, 0.044, 0.7745], ["Al", 0.1772, 0.9867, 0.9436], ["O", 0.5583, 0.6739, 0.8014], ["O", 0.8374, 0.663, 0.6584], ["Al", 0.1347, 0.496, 0.938], ["O", 0.0706, 0.5986, 0.7702], ["O", 0.0359, 0.8479, 0.8689], ["O", 0.0055, 0.5247, 0.6599], ["Al", 0.6445, 0.7072, 0.8386], ["O", 0.162, 0.1225, 0.8308], ["O", 0.8075, 0.3659, 0.707], ["O", 0.2742, 0.6435, 0.8186], ["Dy", 0.8081, 0.1974, 0.8093], ["Al", 0.2056, 0.9365, 0.886], ["Al", 0.1489, 0.6849, 0.685], ["O", 0.8282, 0.1502, 0.9609], ["O", 0.1825, 0.542, 0.7034], ["Al", 0.3782, 0.8506, 0.9388], ["O", 0.3433, 0.669, 0.6596], ["O", 0.8204, 0.6616, 0.9638], ["O", 0.9999, 0.4972, 0.9624], ["O", 0.3665, 0.1104, 0.7673], ["Al", 0.3347, 0.012, 0.6887], ["O", 0.4325, 0.2093, 0.8236], ["Dy", 0.7546, 0.8212, 0.7776], ["O", 0.4647, 0.6278, 0.7128], ["Al", 0.8138, 0.5154, 0.6835], ["O", 0.3102, 0.1578, 0.961], ["O", 0.3466, 0.9796, 0.8611], ["O", 0.0319, 0.0124, 0.6587], ["Dy", 0.8558, 0.5155, 0.7487], ["Al", 0.3265, 0.5101, 0.683], ["Dy", 0.77, 0.2952, 0.9271], ["O", 0.1949, 0.2906, 0.8761], ["O", 0.4526, 0.2901, 0.8764], ["Al", 0.314, 0.2737, 0.8479], ["O", 0.4955, 0.5356, 0.9012], ["Al", 0.1225, 0.3168, 0.7712], ["O", 0.7094, 0.4701, 0.9112], ["Dy", 0.5512, 0.852, 0.6925], ["O", 0.8189, 0.8521, 0.8289], ["O", 0.9853, 0.3852, 0.9109], ["Dy", 0.9116, 0.8431, 0.6938], ["Dy", 0.5578, 0.1023, 0.7527], ["O", 0.1748, 0.363, 0.9584], ["O", 0.173, 0.337, 0.6608], ["O", 0.3036, 0.6764, 0.9602], ["Al", 0.8354, 0.9921, 0.9455], ["O", 0.3193, 0.1493, 0.6602], ["O", 0.3812, 0.4269, 0.8244], ["Dy", 0.6583, 0.9939, 0.8775], ["O", 0.6806, 0.3495, 0.6596], ["O", 0.8849, 0.17, 0.8543], ["Al", 0.5163, 0.4877, 0.717], ["O", 0.9869, 0.5365, 0.8358], ["O", 0.0017, 0.125, 0.7051], ["Al", 0.239, 0.0861, 0.7981], ["O", 0.9871, 0.6647, 0.7063], ["O", 0.2602, 0.8943, 0.9194], ["O", 0.6765, 0.5628, 0.8476], ["O", 0.6849, 0.8461, 0.9626], ["O", 0.0531, 0.3536, 0.8058], ["O", 0.5892, 0.0687, 0.8319], ["Al", 0.3161, 0.2093, 0.7405], ["O", 0.3167, 0.3366, 0.7076], ["O", 0.5126, 0.0179, 0.661], ["O", 0.3156, 0.836, 0.7059]]}, "structure_after_r2scan": {"lattice_angstrom": [[9.228, 5.328, 0.0], [-9.228, 5.328, 0.0], [0.0, 0.0, 44.007]], "sites_fractional": [["Si", 0.0024, 0.5033, 0.6226], ["Si", 0.1702, 0.8349, 0.6229], ["Si", 0.0068, 0.0024, 0.6224], ["Si", 0.1695, 0.3333, 0.6224], ["Si", 0.3361, 0.6669, 0.6221], ["Si", 0.3353, 0.165, 0.6231], ["Si", 0.498, 0.5004, 0.6245], ["Si", 0.6733, 0.8345, 0.6234], ["Si", 0.5029, 0.0019, 0.6228], ["Si", 0.669, 0.3362, 0.6225], ["Si", 0.8355, 0.6668, 0.6228], ["Si", 0.8308, 0.1688, 0.6237], ["C", 0.1694, 0.6684, 0.6085], ["C", 0.3359, 0.9999, 0.6085], ["C", 0.171, 0.1691, 0.6082], ["C", 0.3336, 0.5002, 0.6082], ["C", 0.5039, 0.8348, 0.6093], ["C", 0.501, 0.3347, 0.6097], ["C", 0.6676, 0.6654, 0.6093], ["C", 0.8379, 0.004, 0.6095], ["C", 0.6665, 0.1681, 0.6083], ["C", 0.8355, 0.5009, 0.6082], ["C", 0.0023, 0.8335, 0.6086], ["C", 0.0014, 0.3342, 0.6098], ["Si", 0.167, 0.667, 0.5655], ["Si", 0.3338, 0.9999, 0.5656], ["Si", 0.1676, 0.1674, 0.5654], ["Si", 0.3333, 0.4998, 0.5655], ["Si", 0.5007, 0.8336, 0.5659], ["Si", 0.5, 0.3337, 0.5661], ["Si", 0.6665, 0.666, 0.5661], ["Si", 0.8342, 0.0009, 0.5661], ["Si", 0.6664, 0.1667, 0.5655], ["Si", 0.8335, 0.5001, 0.5655], ["Si", 0.0003, 0.8331, 0.5656], ["Si", 0.0001, 0.3333, 0.566], ["C", 0.1667, 0.5, 0.5513], ["C", 0.3333, 0.8333, 0.5513], ["C", 0.1667, 1.0, 0.5513], ["C", 0.3333, 0.3333, 0.5513], ["C", 0.5, 0.6667, 0.5513], ["C", 0.5, 0.1667, 0.5513], ["C", 0.6667, 0.5, 0.5513], ["C", 0.8333, 0.8333, 0.5513], ["C", 0.6667, 1.0, 0.5513], ["C", 0.8333, 0.3333, 0.5513], ["C", 0.0, 0.6667, 0.5513], ["C", 0.0, 0.1667, 0.5513], ["Si", 0.1667, 0.5, 0.5083], ["Si", 0.3333, 0.8333, 0.5083], ["Si", 0.1667, 1.0, 0.5083], ["Si", 0.3333, 0.3333, 0.5083], ["Si", 0.5, 0.6667, 0.5083], ["Si", 0.5, 0.1667, 0.5083], ["Si", 0.6667, 0.5, 0.5083], ["Si", 0.8333, 0.8333, 0.5083], ["Si", 0.6667, 1.0, 0.5083], ["Si", 0.8333, 0.3333, 0.5083], ["Si", 0.0, 0.6667, 0.5083], ["Si", 0.0, 0.1667, 0.5083], ["C", 0.1667, 0.6667, 0.494], ["C", 0.3333, 0.0, 0.494], ["C", 0.1667, 0.1667, 0.494], ["C", 0.3333, 0.5, 0.494], ["C", 0.5, 0.8333, 0.494], ["C", 0.5, 0.3333, 0.494], ["C", 0.6667, 0.6667, 0.494], ["C", 0.8333, 0.0, 0.494], ["C", 0.6667, 0.1667, 0.494], ["C", 0.8333, 0.5, 0.494], ["C", 0.0, 0.8333, 0.494], ["C", 0.0, 0.3333, 0.494], ["Si", 0.1667, 0.6667, 0.4511], ["Si", 0.3333, 0.0, 0.4511], ["Si", 0.1667, 0.1667, 0.4511], ["Si", 0.3333, 0.5, 0.4511], ["Si", 0.5, 0.8333, 0.4511], ["Si", 0.5, 0.3333, 0.4511], ["Si", 0.6667, 0.6667, 0.4511], ["Si", 0.8333, 0.0, 0.4511], ["Si", 0.6667, 0.1667, 0.4511], ["Si", 0.8333, 0.5, 0.4511], ["Si", 0.0, 0.8333, 0.4511], ["Si", 0.0, 0.3333, 0.4511], ["C", 1.0, 0.5, 0.4369], ["C", 0.1667, 0.8333, 0.4369], ["C", 0.0, 0.0, 0.4369], ["C", 0.1667, 0.3333, 0.4369], ["C", 0.3333, 0.6667, 0.4369], ["C", 0.3333, 0.1667, 0.4369], ["C", 0.5, 0.5, 0.4369], ["C", 0.6667, 0.8333, 0.4369], ["C", 0.5, 1.0, 0.4369], ["C", 0.6667, 0.3333, 0.4369], ["C", 0.8333, 0.6667, 0.4369], ["C", 0.8333, 0.1667, 0.4369], ["Si", 1.0, 0.5, 0.3939], ["Si", 0.1667, 0.8333, 0.3939], ["Si", 0.0, 0.0, 0.3939], ["Si", 0.1667, 0.3333, 0.3939], ["Si", 0.3333, 0.6667, 0.3939], ["Si", 0.3333, 0.1667, 0.3939], ["Si", 0.5, 0.5, 0.3939], ["Si", 0.6667, 0.8333, 0.3939], ["Si", 0.5, 1.0, 0.3939], ["Si", 0.6667, 0.3333, 0.3939], ["Si", 0.8333, 0.6667, 0.3939], ["Si", 0.8333, 0.1667, 0.3939], ["C", 0.1667, 0.6667, 0.3795], ["C", 0.3333, 0.0, 0.3795], ["C", 0.1667, 0.1667, 0.3795], ["C", 0.3333, 0.5, 0.3795], ["C", 0.5, 0.8333, 0.3795], ["C", 0.5, 0.3333, 0.3795], ["C", 0.6667, 0.6667, 0.3795], ["C", 0.8333, 0.0, 0.3795], ["C", 0.6667, 0.1667, 0.3795], ["C", 0.8333, 0.5, 0.3795], ["C", 0.0, 0.8333, 0.3795], ["C", 0.0, 0.3333, 0.3795], ["H", 0.1667, 0.6667, 0.3552], ["H", 0.3333, 0.0, 0.3552], ["H", 0.1667, 0.1667, 0.3552], ["H", 0.3333, 0.5, 0.3552], ["H", 0.5, 0.8333, 0.3552], ["H", 0.5, 0.3333, 0.3552], ["H", 0.6667, 0.6667, 0.3552], ["H", 0.8333, 0.0, 0.3552], ["H", 0.6667, 0.1667, 0.3552], ["H", 0.8333, 0.5, 0.3552], ["H", 0.0, 0.8333, 0.3552], ["H", 0.0, 0.3333, 0.3552], ["Si", 0.9977, 0.499, 0.9995], ["Si", 0.1598, 0.8314, 0.0026], ["Si", 0.9985, 0.9979, 0.0001], ["Si", 0.1653, 0.3347, 0.9977], ["Si", 0.3274, 0.6674, 0.9988], ["Si", 0.3303, 0.1636, 0.9992], ["Si", 0.4983, 0.4966, 0.999], ["Si", 0.6658, 0.831, 0.9995], ["Si", 0.4966, 0.9972, 0.9994], ["Si", 0.6657, 0.3327, 0.0016], ["Si", 0.8311, 0.666, 0.0003], ["Si", 0.8312, 0.1623, 0.9992], ["C", 0.1632, 0.6648, 0.0147], ["C", 0.3318, 0.9996, 0.0145], ["C", 0.1656, 0.168, 0.0128], ["C", 0.3317, 0.5004, 0.0121], ["C", 0.4973, 0.8306, 0.0133], ["C", 0.4963, 0.33, 0.014], ["C", 0.6624, 0.6635, 0.0141], ["C", 0.8324, 0.9987, 0.0144], ["C", 0.6653, 0.1644, 0.0134], ["C", 0.833, 0.4995, 0.0147], ["C", 0.9944, 0.8322, 0.0156], ["C", 0.9982, 0.3309, 0.013], ["Si", 0.166, 0.666, 0.0573], ["Si", 0.3336, 0.0005, 0.0572], ["Si", 0.1664, 0.1673, 0.0566], ["Si", 0.3333, 0.5003, 0.0563], ["Si", 0.4991, 0.8323, 0.0566], ["Si", 0.4989, 0.3325, 0.0571], ["Si", 0.6656, 0.666, 0.0569], ["Si", 0.8334, 0.9998, 0.0571], ["Si", 0.6665, 0.166, 0.0569], ["Si", 0.8339, 0.5003, 0.0573], ["Si", 0.9982, 0.833, 0.0577], ["Si", 0.9998, 0.3325, 0.0566], ["C", 0.1667, 0.5, 0.0714], ["C", 0.3333, 0.8333, 0.0714], ["C", 0.1667, 1.0, 0.0714], ["C", 0.3333, 0.3333, 0.0714], ["C", 0.5, 0.6667, 0.0714], ["C", 0.5, 0.1667, 0.0714], ["C", 0.6667, 0.5, 0.0714], ["C", 0.8333, 0.8333, 0.0714], ["C", 0.6667, 1.0, 0.0714], ["C", 0.8333, 0.3333, 0.0714], ["C", 0.0, 0.6667, 0.0714], ["C", 0.0, 0.1667, 0.0714], ["Si", 0.1667, 0.5, 0.1144], ["Si", 0.3333, 0.8333, 0.1144], ["Si", 0.1667, 1.0, 0.1144], ["Si", 0.3333, 0.3333, 0.1144], ["Si", 0.5, 0.6667, 0.1144], ["Si", 0.5, 0.1667, 0.1144], ["Si", 0.6667, 0.5, 0.1144], ["Si", 0.8333, 0.8333, 0.1144], ["Si", 0.6667, 1.0, 0.1144], ["Si", 0.8333, 0.3333, 0.1144], ["Si", 0.0, 0.6667, 0.1144], ["Si", 0.0, 0.1667, 0.1144], ["C", 0.1667, 0.6667, 0.1288], ["C", 0.3333, 0.0, 0.1288], ["C", 0.1667, 0.1667, 0.1288], ["C", 0.3333, 0.5, 0.1288], ["C", 0.5, 0.8333, 0.1288], ["C", 0.5, 0.3333, 0.1288], ["C", 0.6667, 0.6667, 0.1288], ["C", 0.8333, 0.0, 0.1288], ["C", 0.6667, 0.1667, 0.1288], ["C", 0.8333, 0.5, 0.1288], ["C", 0.0, 0.8333, 0.1288], ["C", 0.0, 0.3333, 0.1288], ["Si", 0.1667, 0.6667, 0.1717], ["Si", 0.3333, 0.0, 0.1717], ["Si", 0.1667, 0.1667, 0.1717], ["Si", 0.3333, 0.5, 0.1717], ["Si", 0.5, 0.8333, 0.1717], ["Si", 0.5, 0.3333, 0.1717], ["Si", 0.6667, 0.6667, 0.1717], ["Si", 0.8333, 0.0, 0.1717], ["Si", 0.6667, 0.1667, 0.1717], ["Si", 0.8333, 0.5, 0.1717], ["Si", 0.0, 0.8333, 0.1717], ["Si", 0.0, 0.3333, 0.1717], ["C", 1.0, 0.5, 0.1858], ["C", 0.1667, 0.8333, 0.1858], ["C", 0.0, 0.0, 0.1858], ["C", 0.1667, 0.3333, 0.1858], ["C", 0.3333, 0.6667, 0.1858], ["C", 0.3333, 0.1667, 0.1858], ["C", 0.5, 0.5, 0.1858], ["C", 0.6667, 0.8333, 0.1858], ["C", 0.5, 1.0, 0.1858], ["C", 0.6667, 0.3333, 0.1858], ["C", 0.8333, 0.6667, 0.1858], ["C", 0.8333, 0.1667, 0.1858], ["Si", 1.0, 0.5, 0.2289], ["Si", 0.1667, 0.8333, 0.2289], ["Si", 0.0, 0.0, 0.2289], ["Si", 0.1667, 0.3333, 0.2289], ["Si", 0.3333, 0.6667, 0.2289], ["Si", 0.3333, 0.1667, 0.2289], ["Si", 0.5, 0.5, 0.2289], ["Si", 0.6667, 0.8333, 0.2289], ["Si", 0.5, 1.0, 0.2289], ["Si", 0.6667, 0.3333, 0.2289], ["Si", 0.8333, 0.6667, 0.2289], ["Si", 0.8333, 0.1667, 0.2289], ["C", 0.1667, 0.6667, 0.2432], ["C", 0.3333, 0.0, 0.2432], ["C", 0.1667, 0.1667, 0.2432], ["C", 0.3333, 0.5, 0.2432], ["C", 0.5, 0.8333, 0.2432], ["C", 0.5, 0.3333, 0.2432], ["C", 0.6667, 0.6667, 0.2432], ["C", 0.8333, 0.0, 0.2432], ["C", 0.6667, 0.1667, 0.2432], ["C", 0.8333, 0.5, 0.2432], ["C", 0.0, 0.8333, 0.2432], ["C", 0.0, 0.3333, 0.2432], ["H", 0.1667, 0.6667, 0.2675], ["H", 0.3333, 0.0, 0.2675], ["H", 0.1667, 0.1667, 0.2675], ["H", 0.3333, 0.5, 0.2675], ["H", 0.5, 0.8333, 0.2675], ["H", 0.5, 0.3333, 0.2675], ["H", 0.6667, 0.6667, 0.2675], ["H", 0.8333, 0.0, 0.2675], ["H", 0.6667, 0.1667, 0.2675], ["H", 0.8333, 0.5, 0.2675], ["H", 0.0, 0.8333, 0.2675], ["H", 0.0, 0.3333, 0.2675], ["O", 0.495, 0.8209, 0.9111], ["O", 0.8035, 0.6152, 0.7843], ["O", 0.8149, 0.1827, 0.6607], ["Dy", 0.3072, 0.3137, 0.9228], ["O", 0.5041, 0.1357, 0.7082], ["O", 0.9797, 0.2617, 0.7469], ["O", 0.6699, 0.3457, 0.9643], ["Al", 0.6687, 0.1902, 0.6853], ["O", 0.8253, 0.8745, 0.7313], ["O", 0.634, 0.1623, 0.888], ["O", 0.1761, 0.052, 0.907], ["O", 0.7049, 0.5329, 0.7123], ["Dy", 0.0047, 0.0264, 0.8691], ["O", 0.5465, 0.7346, 0.8613], ["O", 0.145, 0.837, 0.9668], ["O", 0.7066, 0.0585, 0.715], ["O", 0.1838, 0.8346, 0.6609], ["O", 0.1738, 0.8747, 0.8051], ["O", 0.4732, 0.4979, 0.661], ["Dy", 0.3726, 0.8682, 0.8162], ["O", 0.9983, 0.9986, 0.962], ["Al", 0.5052, 0.1366, 0.8575], ["Al", 0.4466, 0.6502, 0.8961], ["O", 0.6836, 0.8377, 0.66], ["O", 0.4885, 0.3743, 0.7527], ["Dy", 0.5798, 0.3997, 0.7981], ["Al", 0.8667, 0.0647, 0.735], ["O", 0.838, 0.991, 0.9064], ["O", 0.1861, 0.1714, 0.7699], ["Al", 0.6001, 0.4524, 0.8822], ["Al", 0.0974, 0.5178, 0.8058], ["O", 0.4481, 0.8599, 0.7694], ["Dy", 0.2792, 0.6667, 0.746], ["O", 0.5058, 0.4798, 0.9612], ["Al", 0.1813, 0.1616, 0.6843], ["O", 0.2098, 0.0348, 0.71], ["Dy", 0.9922, 0.3141, 0.6957], ["O", 0.2812, 0.4795, 0.7692], ["Al", 0.6758, 0.5045, 0.9473], ["O", 0.2594, 0.5333, 0.9054], ["O", 0.7154, 0.2966, 0.7801], ["Dy", 0.0693, 0.3811, 0.8677], ["Al", 0.3749, 0.5402, 0.8039], ["O", 0.4903, 0.9894, 0.9625], ["Dy", 0.9636, 0.7111, 0.8277], ["O", 0.7867, 0.0247, 0.7746], ["Al", 0.1915, 0.9807, 0.943], ["O", 0.5643, 0.6538, 0.8013], ["O", 0.8445, 0.6619, 0.66], ["Al", 0.1359, 0.4857, 0.9385], ["O", 0.0725, 0.5815, 0.7713], ["O", 0.0408, 0.829, 0.8692], ["O", 0.0065, 0.5171, 0.6604], ["Al", 0.6507, 0.6893, 0.8385], ["O", 0.1656, 0.1015, 0.831], ["O", 0.8098, 0.3528, 0.7072], ["O", 0.2815, 0.6265, 0.8185], ["Dy", 0.8136, 0.1812, 0.8087], ["Al", 0.2108, 0.9199, 0.8861], ["Al", 0.1576, 0.6726, 0.6842], ["O", 0.828, 0.1455, 0.9612], ["O", 0.1853, 0.5271, 0.7041], ["Al", 0.3884, 0.8405, 0.9389], ["O", 0.3324, 0.6596, 0.6599], ["O", 0.8181, 0.6546, 0.9635], ["O", 0.0022, 0.491, 0.9624], ["O", 0.3675, 0.09, 0.7661], ["Al", 0.3407, 0.0008, 0.6875], ["O", 0.4335, 0.1869, 0.8226], ["Dy", 0.7629, 0.8052, 0.778], ["O", 0.4666, 0.6147, 0.7131], ["Al", 0.8185, 0.5086, 0.6841], ["O", 0.3129, 0.1531, 0.9609], ["O", 0.3523, 0.9604, 0.8613], ["O", 0.0354, 0.0085, 0.6588], ["Dy", 0.8581, 0.4992, 0.7494], ["Al", 0.3294, 0.5033, 0.6828], ["Dy", 0.7713, 0.2845, 0.9275], ["O", 0.1965, 0.2727, 0.876], ["O", 0.4561, 0.2714, 0.8754], ["Al", 0.3152, 0.2547, 0.8478], ["O", 0.498, 0.5173, 0.9008], ["Al", 0.1271, 0.3006, 0.7713], ["O", 0.7115, 0.4569, 0.9113], ["Dy", 0.5484, 0.8416, 0.6931], ["O", 0.826, 0.8343, 0.8292], ["O", 0.9882, 0.3751, 0.9112], ["Dy", 0.9565, 0.8484, 0.6965], ["Dy", 0.5636, 0.0874, 0.7529], ["O", 0.1754, 0.3548, 0.959], ["O", 0.177, 0.3304, 0.6612], ["O", 0.3065, 0.6698, 0.9606], ["Al", 0.8365, 0.9872, 0.946], ["O", 0.3227, 0.1443, 0.6602], ["O", 0.3836, 0.4069, 0.8241], ["Dy", 0.6644, 0.9796, 0.8772], ["O", 0.6822, 0.344, 0.6601], ["O", 0.8892, 0.1528, 0.8542], ["Al", 0.518, 0.473, 0.7178], ["O", 0.9954, 0.5202, 0.8365], ["O", 0.0132, 0.1208, 0.7057], ["Al", 0.2484, 0.0695, 0.7983], ["O", 0.9967, 0.6526, 0.7074], ["O", 0.2704, 0.8847, 0.9197], ["O", 0.6792, 0.5427, 0.8475], ["O", 0.6842, 0.8431, 0.9629], ["O", 0.0592, 0.3356, 0.8063], ["O", 0.5946, 0.0529, 0.8316], ["Al", 0.3206, 0.1936, 0.7405], ["O", 0.3239, 0.3202, 0.708], ["O", 0.5076, 0.0111, 0.6611], ["O", 0.3195, 0.8235, 0.7059]]}, "definitions": "The barrier for holes is the channel's valence edge less the insulator's, and that for electrons is the insulator's conduction edge less the channel's. By our own rule, the glass's valence edge passes over one filled level for every 20 anions, which in oxides usually puts it 0.2 to 0.7 eV under the highest, and with nitrogen can put it further. Its conduction edge passes over up to as many empty levels that are spread over fewer than ten atoms.", "run_times": ["r²SCAN and HSE06 on the channel's crystal in our DFT code (8 atoms): 8 s on 16 vCPUs (Intel Xeon).", "melt, quench and vibrations of the glass with PET-MAD, 6 runs (110 atoms): 1,160 to 1,350 s each on 4 vCPUs (Intel Xeon).", "r²SCAN relaxation of the glass in our DFT code, 6 runs (110 atoms): 170 to 516 s each on 16 vCPUs (Intel Xeon).", "levels of the glass in our DFT code, once with HSE06 and twice with dielectric-dependent PBE0, 6 runs (110 atoms): 285 to 752 s each on 16 vCPUs (Intel Xeon).", "melt and quench of the insulator on the channel with PET-MAD, 10 runs (280 atoms): 725 to 2,323 s each on 16 vCPUs (AMD EPYC, Intel Xeon).", "r²SCAN relaxation of the stack in our DFT code, 10 runs (376 atoms): 175 to 543 s each on 16 vCPUs (Intel Xeon)."]}